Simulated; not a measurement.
{"formula": "Ba2ErRuO6", "space_group": "Fm-3m", "property": "refractive index and optical absorption", "method": {"name": "r²SCAN by independent particles, moved to HSE06's gap, without excitons, local fields, phonons or spin–orbit coupling", "program": "our DFT code", "known_error": "We have no test on magnets or with 4f electrons held in the core, and in our tests on 54 other crystals with direct gaps over 1.2 eV, it missed the refractive index measured below the gap by 3% on average."}, "notes": ["The onsets share the error of HSE06's gap. In our one test on a magnet of a 4d or 5d metal HSE06's gap was about 2 eV wider than the measured one, and in 44 magnetic insulators of 3d metals it missed by 0.7 eV on average.", "The remaining notes are on the crystal's structure and ground state.", "Er is calculated as trivalent, with its 4f electrons held in the core, so their moment and levels are left out. Its PAW file is pslibrary's, regenerated with an added f projector that was set by agreement with VASP.", "r²SCAN can choose the wrong magnetic order, or give one to a crystal that really has none."], "caution": "Some of these results are doubtful; see the notes after them.", "values": {"refractive_index_at_long_wavelengths": 2.26, "electronic_permittivity": 5.13, "refractive_index_at_589_nm": 2.42, "abbe_number": null, "onset_of_direct_absorption_at_1_per_μm_eV": 2.9, "onset_above_band_gap_eV": 0.72, "onset_of_direct_absorption_at_10_per_μm_eV": 2.99, "direct_absorption_at_589_nm_per_μm": 0, "efficiency_of_an_ideal_solar_cell_0.5_μm_thick_by_direct_absorption_percent": 5.9}, "structure": {"cell": {"a": 8.313}, "sites": [["Ba", "8c", 0.25, 0.25, 0.25], ["Er", "4a", 0, 0, 0], ["Ru", "4b", 0.5, 0.5, 0.5], ["O", "24e", 0.2645, 0, 0]], "relaxed_in": "r²SCAN", "starting_structure": "a calculated one from the Materials Project"}, "ground_state": {"method": "r²SCAN", "program": "our DFT code", "energy_above_hull_meV_per_atom": 0, "magnetic_order_without_4f_moments": "antiferromagnetic"}, "notes_on_the_results": {"notes": ["Every transition is moved up by 1.24 eV, which makes the least direct gap 2.35 eV, as in HSE06. The band gap in HSE06 is 2.18 eV, and without phonons nothing is absorbed between the two.", "The transition across r²SCAN's least direct gap is weak: its Kane energy 2|p|²/m is 0.02 eV, as a mean over polarisations. That is summed over the 2 transitions within about 0.03 eV of the lowest. The first transition at that point whose mean Kane energy is 1 eV or more lies 2.62 eV higher.", "Direct absorption that is under 1 per μm, but can still matter in a thick piece, begins at the least direct gap of 2.35 eV.", "The polarisations' onsets lie close together: their spread, from where one reaches 1 per μm to where all do, is 0.06 eV.", "Up to 9 eV, the mean ε₂, smoothed, has peaks of 5.5 at 3.1 eV, 6.7 at 4.4 eV, 4.5 at 6.7 eV and 7.4 at 8.6 eV.", "The mean index rises by 0.1841 from 656 to 486 nm, for an Abbe number of 7.7, which doesn't count, since the crystal absorbs at or near those wavelengths.", "Sunlight (AM1.5G) offers 10.9 mA/cm² above the band gap of 2.18 eV, of which a film 500 nm thick on a mirror, with no reflection at its front, absorbs 3.4 by direct transitions. With only the radiative loss of a perfect absorber with that gap, a film's efficiency would be 5.9%. That is as uncertain as the absorption near the edge.", "The shift exceeds the gap that it corrects, so the strength of the absorption near the edge is uncertain. Where that absorption is strong, the index is uncertain too, even at long wavelengths. In a magnet one shift for all transitions is crude, and those within an ion's own shell, which colour many such crystals, are missing. Its magnetic order, with its orbitals, has less symmetry than the given structure, and so adds to any difference between polarisations. Domains, or warmth, would average that part out. The 4f electrons of Er are held in the core, so every transition from or to them is missing, and the real crystal can absorb light below these onsets.", "The order of its spins splits polarisations that the given structure makes alike, so the spread of the onsets is unsure, and the birefringence may owe something to that order.", "The remaining notes are on the crystal's structure and ground state.", "Without a U, the gap in r²SCAN of a compound with moments on an open d shell can be several times too narrow.", "The ground state leaves out spin–orbit coupling, which is strong on Ru, and can change or remove the moments, and with them the order and any gap."]}, "run_times": {"this_property": ["Our DFT code, HSE06 single point (20 atoms, 32 k-points, spin-polarised): 92 s on 16 vCPUs (AMD EPYC).", "Our DFT code, r²SCAN single point with independent-particle optics, 2 runs (20 atoms, 150 k-points, spin-polarised): 31 s (1 k-point for the optics, 67 empty bands) and 8.4 min (102 empty bands) on 16 vCPUs (AMD EPYC).", "Together these used 2.8 vCPU-hours."]}}